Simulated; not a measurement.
{"formula": "SrNiTeO6", "space_group": "P312", "property": "Seebeck coefficient against doping and temperature", "of": {"carriers": "electrons"}, "method": {"name": "Boltzmann equation at a constant relaxation time, on HSE06's bands with spin–orbit coupling, as our own script fitted them to its levels and r²SCAN's", "program": "The DFT code and BoltzTraP2 26.3.1", "known_error": "In our only tests with gaps over 1 eV in r²SCAN, on three oxides and TiCoSb, whose gaps reach 2.2 eV, it fell short of all 14 measured coefficients, typically by a third."}, "notes": ["BoltzTraP2 interpolated the bands from 73 k-points that symmetry leaves distinct, and misses further points near the edges by about 1 meV.", "Each mass is that of one parabolic band with as many electrons and the same conductivity or Seebeck coefficient.", "The values without an axis are for grains of all orientations side by side.", "While one sign of carrier conducts, the coefficient depends on how the relaxation time changes with energy, and not on its length. The second set of values has scattering in proportion to the density of states, which in doped crystals missed measurements by more, nearly always falling short, and sometimes had the wrong sign.", "Doping only moves the Fermi level in the static crystal's bands, which is crude at 10²¹ per cm³. Phonon drag and polarons are left out, and whether the crystal can be so doped or so heated isn't calculated.", "The remaining notes are on the crystal's structure and ground state.", "In a compound of low-spin Fe, Co or Ni without moments, the gap in r²SCAN+U can be too wide as well as too narrow."], "caution": "Some of these results are doubtful; see the notes after them.", "values": {"net_doping_per_cm3": [1e+18, 1e+19, 1e+20, 1e+21], "seebeck_coefficient_microvolt_per_K": {"300 K": [-677, -479, -285, -121], "600 K": [-770, -572, -374, -185], "900 K": [-808, -609, -411, -214]}, "seebeck_coefficient_with_scattering_by_density_of_states_microvolt_per_K": {"300 K": [-603, -406, -215, -61], "600 K": [-707, -509, -313, -135], "900 K": [-766, -567, -370, -182]}, "seebeck_coefficient_by_axis_microvolt_per_K": {"a": {"300 K": [-678, -481, -287, -124], "600 K": [-774, -575, -378, -189], "900 K": [-811, -613, -414, -218]}, "c": {"300 K": [-668, -470, -276, -108], "600 K": [-752, -553, -356, -165], "900 K": [-786, -588, -390, -192]}}, "conductivity_over_relaxation_time_1e18_per_ohm_m_s": {"300 K": [0.01, 0.1, 1.0, 8.9], "600 K": [0.0081, 0.081, 0.8, 7.3], "900 K": [0.0065, 0.065, 0.64, 6.0]}, "conductivity_over_relaxation_time_by_axis_1e18_per_ohm_m_s": {"a": {"300 K": [0.013, 0.13, 1.3, 11], "600 K": [0.01, 0.1, 1.0, 9.3], "900 K": [0.0083, 0.083, 0.82, 7.7]}, "c": {"300 K": [0.0056, 0.056, 0.55, 4.5], "600 K": [0.0039, 0.039, 0.38, 3.3], "900 K": [0.0028, 0.028, 0.28, 2.5]}}, "fermi_level_above_the_conduction_band_bottom_eV": {"300 K": [-0.14, -0.08, -0.01, 0.07], "600 K": [-0.34, -0.22, -0.1, 0.04], "900 K": [-0.57, -0.39, -0.21, -0.02]}, "conductivity_mass_in_electron_masses": {"300 K": [2.7, 2.7, 2.7, 3.2], "600 K": [3.5, 3.5, 3.5, 3.9], "900 K": [4.3, 4.3, 4.4, 4.7]}, "seebeck_mass_in_electron_masses": {"300 K": [4.1, 4.1, 4.2, 4.6], "600 K": [4.3, 4.3, 4.3, 4.2], "900 K": [3.8, 3.8, 3.8, 3.6]}, "highest_power_factor_over_relaxation_time_1e10_W_per_m_K2_s": {"300 K": 13, "600 K": 25, "900 K": 28}, "doping_at_that_power_factor_per_cm3": {"300 K": 8e+20, "600 K": 1e+21, "900 K": 1e+21}, "seebeck_coefficient_at_that_power_factor_microvolt_per_K": {"300 K": -132, "600 K": -185, "900 K": -214}, "gap_of_these_bands_eV": 3.18}, "structure": {"cell": {"a": 5.012, "c": 5.459}, "sites": [["Sr", "1a", 0, 0, 0], ["Ni", "1d", "1/3", "2/3", 0.5], ["Te", "1f", "2/3", "1/3", 0.5], ["O", "6l", 0.0079, 0.3811, 0.6956]], "relaxed_in": "r²SCAN+U (U = 2.4 eV on Ni)", "starting_structure": "a calculated one from the Alexandria database"}, "ground_state": {"method": "r²SCAN+U", "program": "dft", "energy_above_hull_meV_per_atom": 5, "magnetic_order": "none"}, "notes_on_the_results": {"notes": ["The bands are r²SCAN's, corrected by a fit to HSE06's own levels at 55 k-points. Near the edges the fit misses a point that is left out of it by about 17 meV, on average.", "The bands have a gap of 3.18 eV, against a gap of 1.67 eV in r²SCAN with spin–orbit coupling.", "Within 0.3 eV of their bottom, the conduction bands have minima at a point near k = (0.67, −0.33, 0.19) (2 valleys). Here k is in the reciprocal axes of the conventional cell. Near the valence band's top the fit misses one of HSE06's own levels by 86 meV. Valleys with a barrier of under 15 meV between them count as one.", "The highest power factor is sought among the dopings of 10¹⁷ to 10²¹ per cm³ that give the coefficient the carriers' own sign, and leave the Fermi level within 0.5 eV of the gap. At 600 and 900 K it is still rising at one of those limits."]}, "run_times": {"this_property": ["r²SCAN single point, 2 runs (9 atoms): 5 s (81 k-points) and 11 s (448 k-points) on 4 vCPUs (AMD EPYC).", "r²SCAN single point with band energies, 3 runs (9 atoms, 81 k-points): from 7 s (bands at 25 k-points) to 13 s (bands at 63 k-points) on 4 vCPUs (AMD EPYC), summing to 31 s.", "r²SCAN+SOC single point with band energies, 2 runs (9 atoms, 81 k-points): 8 s (bands at 50 k-points) and 12 s (bands at 55 k-points) on 16 vCPUs (AMD EPYC).", "r²SCAN+SOC single point with band energies, 2 runs (9 atoms, 81 k-points): 18 s (bands at 13 k-points) and 20 s (bands at 8 k-points) on 4 vCPUs (AMD EPYC).", "Gaussian-process model of a hybrid's correction to the bands, 4 runs: 1 to 3 s each on 4 vCPUs (AMD EPYC), summing to 7 s.", "HSE06+SOC single point with band energies, 3 runs (9 atoms, 4×4×4 k-mesh, light settings): from 71 s to 1.8 min (both of those: bands at 12 k-points) on 16 vCPUs, summing to 4.4 min.", "BoltzTraP2, band interpolation and Boltzmann transport (9 atoms, 22 bands, 73 irreducible k-points): 13 s on 4 vCPUs (AMD EPYC).", "BoltzTraP2, band interpolation and search for valleys (9 atoms, 22 bands, 73 irreducible k-points): 3 s on 4 vCPUs (AMD EPYC).", "Together these used 83 vCPU-minutes."]}}